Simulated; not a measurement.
{"formula": "GeI2", "space_group": "P-3m1", "property": "relaxed structure and ground state", "method": {"name": "r²SCAN0", "program": "dft", "in_general": "The crystal is relaxed with density functional theory in a plane-wave PAW code, using r²SCAN0, a hybrid of r²SCAN with a quarter of exact exchange, with spin. DFT starts from a learned potential's guess (PET-MAD or PET-OMat) where that lies near the starting structure, and from the starting structure too where the guess goes far. A few collinear magnetic orders are tried wherever a moment survives, and the relaxation keeps the starting symmetry unless such an order lowers it. All this is at 0 K, for perfectly ordered crystals, without zero-point energy, spin–orbit coupling, a Hubbard U or long-range dispersion forces. Here r²SCAN relaxes each crystal first and searches its magnetic orders. r²SCAN0 then relaxes it again on a coarser k-mesh, and its energy is corrected to the usual mesh by the change that r²SCAN shows between the two. In HSE06, where we tested it, that leaves an error of about 2 meV per atom in an insulator, and up to 20 in a metal. Where both functionals give a crystal no moments and a gap of over 0.15 eV, and r²SCAN shows that the coarser mesh displaces its structure, that is corrected in the same way.", "caveats": ["Here k is in the reciprocal axes of the conventional cell. r²SCAN0 is meant for wide gaps. In our tests, those that it put under 5 eV were 0.8 eV too wide on average.", "Spin–orbit coupling, which is left out, may narrow this gap. In our tests on 207 iodides, pooled over methods from PBE and r²SCAN to hybrids and G₀W₀, it took 0.2 eV off the gap in the median, and up to 0.5."]}, "structure": {"cell": {"a": 4.259, "c": 7.152}, "sites": [["Ge", "1a", 0, 0, 0], ["I", "2d", "1/3", "2/3", 0.2417]], "relaxed_in": "r²SCAN0", "starting_structure": "a calculated one from the Materials Cloud three-dimensional crystals database, as copied in the data set Massive Atomic Diversity", "before_relaxation": {"space_group": "P-3m1", "cell": {"a": 4.191, "c": 6.873}, "sites": [["Ge", "1a", 0, 0, 0], ["I", "2d", "1/3", "2/3", 0.252]]}}, "values": {"volume_Å3_per_atom": 37.45, "density_g_per_cm3": 4.82, "formation_energy_eV_per_atom": -0.301, "band_gap_eV": 3.45, "least_direct_gap_eV": 3.6, "magnetic_order": "none"}, "notes_on_the_results": {"notes": ["Relaxed GeI₂: space group P-3m1, 3 atoms in the primitive cell, 37.45 Å³ per atom, 4.82 g/cm³", "Neighbours: Ge has 6 I at 3.01 Å [GeI₆ octahedron]. I has 3 Ge at 3.01 Å.", "The strongest bonds, judged by their lengths, form layers, and the shortest contact between those is I–I at 4.44 Å.", "Formation energy: −0.301 eV per atom, from Ge (space group Fd-3m) and solid I₂ (space group Cmce).", "Magnetism: no moments.", "r²SCAN had relaxed the crystal to 37.69 Å³ per atom.", "Band gap (r²SCAN0): 3.45 eV, indirect, from a point near k = (0.1, 0.05, 0.43) to A. At their nearest, the two edges' k-points lie 0.24 Å⁻¹ apart. The least direct gap is 3.60 eV, at A. Spin–orbit coupling, which is left out, may narrow this gap. In our tests on 207 iodides, pooled over methods from PBE and r²SCAN to hybrids and G₀W₀, it took 0.2 eV off the gap in the median, and up to 0.5. On this structure r²SCAN's gap is 2.25 eV, and its least direct gap is 2.39 eV. Here k is in the reciprocal axes of the conventional cell. r²SCAN0 is meant for wide gaps. In our tests, those that it put under 5 eV were 0.8 eV too wide on average."]}, "run_times": {"this_calculation": ["r²SCAN single point, 3 runs (3 atoms): from 3 s (75 k-points) to 5 s (450 k-points) on 4 vCPUs (AMD EPYC), summing to 13 s.", "r²SCAN relaxation, 2 runs (3 atoms): 5 s (108 k-points, 6 steps) and 7 s (450 k-points, 3 steps) on 4 vCPUs (AMD EPYC).", "r²SCAN0 relaxation (3 atoms, 75 k-points, 4 steps): 12 s on 16 vCPUs (AMD EPYC).", "r²SCAN single point with band energies, 3 runs (3 atoms, 108 k-points): from 3 s (bands at 8 k-points) to 4 s (bands at 11 k-points) on 4 vCPUs (AMD EPYC), summing to 11 s.", "r²SCAN0 single point with band energies (3 atoms, 108 k-points, bands at 2 k-points): 10 s on 16 vCPUs (AMD EPYC).", "Together these used 8.3 vCPU-minutes."]}}